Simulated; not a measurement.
{"material": "amorphous Al₇₈Hf₁₆Ta₆ oxide", "nominal_atomic_percent": {"Al": 29.55, "Hf": 6.06, "O": 62.12, "Ta": 2.27}, "how_its_cells_were_made": "The learned potential PET-MAD-S 1.6 cooled 6 melts of about 101 atoms (starting temperature 2900 to 3600 K) at 64 to 78 K/ps, with its pressure corrected to DFT's, to 45% of their starting temperature, and then to 300 K in a few ps. VASP, in r²SCAN+rVV10 without spin, then relaxed each glass's atoms and volume at 0 K. Springs kept the hot anions from pairing. So fast a quench leaves more disorder than a real glass has, and the composition may really crystallise or unmix.", "cell": "Number 4 of 6. One cell's values scatter about the glass's.", "atoms_in_the_cell": {"Al": 30, "Hf": 6, "O": 62, "Ta": 2}, "structure": {"method": "A learned potential's quench, last relaxed in r²SCAN+rVV10 by our DFT code.", "cubic_cell_side_angstrom": 10.237, "positions_angstrom": {"Al": [[8.78, 3.5, 6.65], [3.23, 8.81, 7.58], [5.31, 4.83, 10.06], [3.29, 0.36, 10.17], [0.98, 4.45, 0.29], [4.52, 1.43, 7.11], [0.18, 3.56, 3.12], [7.86, 2.14, 1.18], [0.68, 1.8, 0.1], [8.76, 8.26, 8.92], [6.66, 6.59, 2.09], [3.47, 5.85, 8.36], [6.66, 2.52, 8.56], [6.21, 7.51, 9.76], [9.23, 8.55, 6.3], [2.14, 6.35, 2.62], [7.08, 8.31, 4.42], [7.73, 3.4, 3.74], [7.37, 6.35, 6.85], [4.62, 4.33, 2.86], [6.07, 0.04, 9.81], [9.24, 0.91, 7.79], [5.69, 3.74, 5.75], [8.18, 4.89, 0.02], [2.36, 1.44, 2.85], [1.83, 9.06, 4.81], [8.94, 9.67, 0.93], [5.97, 9.35, 7.23], [2.89, 3.12, 8.42], [1.41, 0.94, 7.01]], "Hf": [[0.38, 5.63, 7.63], [9.54, 0.37, 4.15], [1.57, 7.72, 0.17], [4.48, 8.68, 2.57], [1.94, 4.13, 5.4], [4.5, 6.56, 5.23]], "O": [[6.8, 4.17, 9.35], [1.41, 3.16, 9.39], [6.22, 0.78, 7.95], [8.13, 9.59, 5.19], [4.95, 6.36, 9.28], [8.22, 3.8, 1.4], [8.38, 2.4, 8.01], [0.8, 6.04, 5.68], [5.41, 8.87, 8.86], [3.68, 1.49, 8.88], [10.06, 0.96, 6.19], [1.3, 0.17, 3.75], [1.85, 5.76, 0.98], [6.11, 8.07, 6.01], [7.52, 3.14, 5.53], [5.7, 7.2, 3.65], [5.54, 5.07, 1.55], [6.01, 5.48, 6.22], [6.01, 4.03, 3.9], [7.56, 9.24, 10.14], [7.5, 6.42, 0.5], [1.88, 6.58, 8.85], [0.58, 0.92, 8.64], [5.12, 1.83, 5.3], [7.38, 7.27, 8.36], [3.8, 4.26, 9.42], [9.27, 1.17, 0.55], [6.01, 9.75, 3.62], [4.75, 10.22, 0.85], [0.15, 8.47, 4.94], [8.39, 7.1, 5.57], [9.93, 7.56, 7.7], [1.11, 5.08, 3.55], [3.63, 7.15, 7.03], [6.92, 1.93, 2.71], [1.91, 9.53, 6.57], [2.02, 0.98, 1.04], [8.6, 5.13, 7.27], [8.99, 4.73, 3.78], [1.64, 2.71, 3.93], [3.69, 0.29, 3.22], [5.68, 7.83, 1.23], [0.61, 3.19, 1.45], [9.84, 5.15, 9.66], [4.34, 9.93, 6.76], [8.8, 9.76, 2.59], [0.28, 3.63, 6.51], [6.67, 1.7, 10.2], [3.94, 4.47, 5.39], [3.62, 5.72, 3.31], [9.97, 8.54, 0.03], [0.57, 7.3, 2.69], [8.54, 9.57, 7.71], [2.38, 4.68, 7.43], [3.22, 8.07, 4.37], [2.67, 9.12, 9.3], [5.33, 3.05, 7.42], [4.01, 2.64, 2.66], [2.69, 2.17, 6.76], [8.07, 7.18, 3.15], [2.81, 7.96, 1.7], [9.23, 2.28, 3.56]], "Ta": [[5.3, 1.32, 3.53], [9.78, 6.52, 4.06]]}}, "density": {"method": "The volume that VASP's r²SCAN+rVV10 gave after the learned potential's quench.", "known_error": "It was 4% from the measured density (root mean square) in 45 oxide glasses and dense films.", "g_per_cm3": 5.01}, "thermal_conductivity": {"method": "Calculated by the harmonic theory of Allen and Feldman, in r²SCAN+rVV10 without spin, by our plane-wave PAW DFT code. That relaxed the cell's atoms again at its volume, to 0.003 eV/Å, and found its force constants by perturbation theory, at 500 eV and Γ. They were interpolated to 4×4×4 wavevectors, with the long-ranged forces of the Born charges. A mode's diffusivity sums its couplings to the others by the heat flux, and we gave that sum's delta function a Gaussian's standard deviation of 1.5 meV, which is four spacings of the lower half of the modes. The modes have Bose–Einstein statistics, and the structure is frozen at every temperature. Anharmonicity, the long free paths of sound waves, any electrons' heat and a film's interfaces are left out.", "known_error": "It usually reads low, and it failed its check on films. For about 55 bulk oxide glasses at room temperature, it gave a median 0.8 of the measured value, and 0.65 to 1.1 for eight in ten. About a quarter of those were measured as diffusivities, which we multiplied by our own heat capacities. For 19 oxide and nitride films the median was 0.8 too, but that range was 0.5 to 1.6, and it predicted the changes between one laboratory's films no better than assuming none. In–Zn and In–Ga–Zn oxides read 0.45 to 0.75, and no oxide of Hf or Zr could be checked. Other temperatures are nearly unchecked, and the cold values can be much lower still, as Si₃N₄'s was at 100 K.", "at_300_k_w_per_m_k": 1.22, "along_x_y_and_z_at_300_k_w_per_m_k": [1.24, 1.24, 1.17], "by_temperature_w_per_m_k": {"100 K": 0.456, "150 K": 0.723, "200 K": 0.936, "250 K": 1.1, "300 K": 1.22, "400 K": 1.37, "500 K": 1.46, "600 K": 1.51}}, "dielectric_response": {"method": "Perturbation theory in r²SCAN+rVV10 by our DFT code, on a shifted 2×2×2 mesh, with the ions' part from the harmonic modes at Γ. One soft mode can dominate that part in a cell.", "known_error": "These weren't themselves checked against measurements. In 356 oxide cells both constants were a median 2% above those of a method in VASP, whose static constant erred by about 25% against measured oxides. That one was 1.6 to 1.8 times too high for five of nine films with much La or Zr, and only 0.4 to 0.6 of the four highest measured constants, those of Nb₂O₅, SrTa₂O₆, LaLuO₃ and a bismuth borate.", "electronic_dielectric_constant": 3.31, "static_dielectric_constant": 11.3, "mean_born_charges_e": {"Al": 2.91, "Hf": 4.65, "O": -2.02, "Ta": 5.14}}, "run_times": ["r²SCAN+rVV10 relaxation, perturbation theory with a field and Allen–Feldman sums in our DFT code (100 atoms): 456 s on 16 vCPUs (AMD EPYC)."]}